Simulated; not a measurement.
{"formula": "MgSO4", "space_group": "Cmcm", "property": "point defect", "of": {"defect": "C on O's site", "site": ["O", "8f", 0, 0.2493, 0.0621]}, "method": {"name": "DD-RSH-CAM supercell at one k-point, with the atoms held where r²SCAN left them after a search in PBEsol, and corrected for its size", "program": "VASP 6.6.1, with our DFT code for the band gap and the permittivities, and pydefect 0.10.1 for the correction", "known_error": "Four deep acceptors' levels were 0.4 to 1.2 eV deeper than measured."}, "notes": ["Only the nearest neighbours are listed, so longer bonds may be left out.", "In our tests on nine oxides of Zn, Cd or main-group metals, DD-RSH-CAM's gap was always wider than the measured one, by 0.7 eV on average. So this gap may be too wide, and levels may lie nearer one edge or both than is given.", "The remaining notes are on the crystal's structure and ground state.", "The gap in r²SCAN is typically 20 to 30% too narrow, by our tests."], "caution": "Some of these results are doubtful; see the notes after them.", "values": {"host_band_gap_eV": 10.7, "stable_charges": [2, 1, 0, -1, -2], "transition_levels": [{"charges": "+2/+1", "above_valence_band_eV": 4.38, "below_conduction_band_eV": 6.32}, {"charges": "+1/0", "above_valence_band_eV": 4.98, "below_conduction_band_eV": 5.72}, {"charges": "0/-1", "above_valence_band_eV": 6.49, "below_conduction_band_eV": 4.22}, {"charges": "-1/-2", "above_valence_band_eV": 7.12, "below_conduction_band_eV": 3.58}]}, "structure": {"cell": {"a": 5.184, "b": 7.899, "c": 6.464}, "sites": [["Mg", "4a", 0, 0, 0], ["S", "4c", 0, 0.351, 0.25], ["O", "8f", 0, 0.2493, 0.0621], ["O", "8g", 0.2346, 0.4622, 0.25]], "relaxed_in": "r²SCAN", "starting_structure": "a measured one from the Crystallography Open Database"}, "ground_state": {"method": "r²SCAN", "program": "our DFT code", "energy_above_hull_meV_per_atom": 0, "magnetic_order": "none"}, "notes_on_the_results": {"notes": ["Charges from +2 to −2 were calculated, in a supercell of 96 atoms whose images lie 10.4 Å apart. There, at one mean-value k-point, away from Γ, VASP relaxed 17 defect structures with PBEsol, and then, with r²SCAN, the best at each charge that the defect held. A relaxation stops, often at its first step in the second functional, once it is predicted to gain under 4 meV more in the first or 8 meV in the second, and that gain is counted. One that runs out of steps may have up to 50 meV left. The size correction (after Kumagai and Oba) uses a static permittivity of 5.0 to 8.6 by axis. Of two sites it is on the one that is lowest at a charge of −2, by 0.33 eV in PBEsol. Its other charges were started only there, and on another site its levels may differ.", "VASP then ran DD-RSH-CAM on six of the defect's structures and on the perfect cell, with the atoms held. Those are the states that were stable in r²SCAN or might become so, and the hybrid hasn't tested any other charge. The valence-band top is the perfect cell's highest level, moved by r²SCAN's step from its k-point to the true top, and the gap of 10.7 eV is DD-RSH-CAM's by our DFT code. DD-RSH-CAM's share of exact exchange falls from 100% at short range to 40% at long range, which is the inverse of the crystal's electronic permittivity, and is half way between at 0.3 Å.", "As the Fermi level rises through the gap, the defect's charge goes from +2 to +1, then 0, then −1, then −2. (+2/+1) lies 4.38 eV above the valence-band top and 6.32 eV below the conduction-band bottom. (+1/0) lies 4.98 eV above the valence-band top and 5.72 eV below the conduction-band bottom. (0/−1) lies 6.49 eV above the valence-band top and 4.22 eV below the conduction-band bottom. (−1/−2) lies 7.12 eV above the valence-band top and 3.58 eV below the conduction-band bottom.", "Counting from the valence-band top, the study from r²SCAN's energies, in HSE06's gap of 7.8 eV, has (+2/+1) at 2.37 eV; (+1/0) at 3.24 eV; (0/−1) unsettled at 4.23 eV; (−1/−2) at 5.86 eV. That puts (+2/+1) 5.42 eV, (+1/0) 4.54 eV and (−1/−2) 1.93 eV below HSE06's conduction-band bottom. That study's energy at a charge of −1 isn't plain r²SCAN's, whose self-interaction tends to spread a carrier. The trapped hole's energy is taken from its orbital, as calculated in the same structure without that carrier.", "At a charge of −2, it has 1 S at 1.54 Å and 1 Mg at 2.10 Å, where O had 1 S at 1.46 Å and 1 Mg at 2.01 Å, and lies 0.4 Å off the site, and 2 Mg atoms have moved 0.8 Å towards the defect's site. At a charge of −1, with one unpaired electron and 68% of the atoms' spin on one C, it has 1 S at 1.57 Å and 1 Mg at 2.08 Å, where O had 1 S at 1.46 Å and 1 Mg at 2.01 Å, and lies 0.3 Å off the site. At a charge of 0, it has 1 O at 1.23 Å, where O had 1 S at 1.46 Å and 1 Mg at 2.01 Å (of which 1 Mg is now 2.24 Å away and 1 S is now 1.87 Å away), and lies 0.5 Å off the site, and one S atom has moved 1.3 Å off its site. At a charge of +1, with one unpaired electron and 83% of the atoms' spin on one S, two O and one C, it has 1 O at 1.17 Å, where O had 1 S at 1.46 Å and 1 Mg at 2.01 Å (of which 1 Mg is now 2.35 Å away and 1 S is now 2.11 Å away), and lies 0.5 Å off the site, and one S atom has moved 1.4 Å off its site. At a charge of +2, it has 1 O at 1.15 Å, where O had 1 S at 1.46 Å and 1 Mg at 2.01 Å (of which 1 Mg is now 2.49 Å away and 1 S is now 2.77 Å away), and lies 0.8 Å off the site, and one S atom has moved 1.8 Å off its site.", "At a charge of −1, DD-RSH-CAM leaves a force of 2.7 eV/Å, net of any in the perfect cell, on an atom, so that state might gain up to some tenths of an eV by relaxing. With self-interaction taken out, the study in r²SCAN traps a hole 5.86 eV from the valence-band top, at a charge of −1. Methods can differ by half an eV or more on such a carrier, even on one structure."]}, "run_times": {"this_property": ["Our DFT code, r²SCAN DFPT permittivity and Born charges with their ground state (12 atoms, 72 k-points, further k-points of its own for the field's response): 6 s on 16 vCPUs (AMD EPYC).", "Our DFT code, RPA@r²SCAN dielectric matrix at one q-point with its ground state (12 atoms, 4 k-points, 1,188 empty bands, 150 eV screening cutoff): 15 s on 16 vCPUs (AMD EPYC).", "Our DFT code, DD-RSH-CAM single point (12 atoms, 48 k-points): 15 s on 16 vCPUs (AMD EPYC).", "Our DFT code, DD-RSH-CAM's screened stand-in single point with band energies (12 atoms, 48 k-points, bands at 1 k-point): 18 s on 16 vCPUs (AMD EPYC).", "Our DFT code, r²SCAN single point (12 atoms, 72 k-points): 6 s on 4 vCPUs (AMD EPYC).", "Our DFT code, HSE06 single point with band energies (12 atoms, 48 k-points, bands at 1 k-point): 16 s on 16 vCPUs (AMD EPYC).", "Our DFT code, r²SCAN single point with band energies (12 atoms, 180 k-points, bands at 4 k-points): 10 s on 4 vCPUs (AMD EPYC).", "Our DFT code, r²SCAN DFPT Γ-point phonons, permittivity and Born charges with their ground state (12 atoms, 72 k-points, further k-points of its own for the field's response): 17 s on 16 vCPUs (AMD EPYC).", "pydefect, finite-size charge corrections, 29 runs: 2 to 3 s each on 4 vCPUs, summing to 70 s.", "Its runs, timed or not, include those on the perfect crystal, and the semilocal search for the defect's structures."]}}